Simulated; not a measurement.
{"formula": "Cu2ZnF6", "space_group": "Pnnm", "property": "magnetic ordering temperature, exchange couplings and magnons", "method": {"name": "r²SCAN+U (U = 3 eV on Cu) fit to collinear orders' energies, with a classical Monte Carlo", "program": "The DFT code and UppASD 6.0.2", "known_error": "Our tests had too few crystals with such spins to give its error."}, "notes": ["The couplings are from the energies of collinear orders, with the relaxed crystal held. 15 runs were made, in cells of up to 36 atoms. The k-meshes have 24 to 48 points.", "The Curie–Weiss temperature is much rougher than an ordering temperature, and can have the wrong sign where couplings compete.", "With the same couplings, quantum spins S would have mean-field and Curie–Weiss temperatures (S + 1)/S times as large as these classical ones.", "With a U the couplings and magnons may still be too strong. Classical spins order too low, which can hide that in the temperature.", "The remaining notes are on the crystal's structure and ground state.", "In our tests on five chlorides and bromides, the gap in r²SCAN with a U was up to 1.5 eV too narrow. We have tested no fluoride, whose gap may be several eV too narrow.", "r²SCAN+U can choose the wrong magnetic order, or give one to a crystal that really has none."], "values": {"neel_temperature_K": null}, "structure": {"cell": {"a": 4.547, "b": 5.611, "c": 8.415}, "sites": [["Cu", "4e", 0, 0, 0.1792], ["Zn", "2c", 0, 0.5, 0], ["F", "4g", 0.1943, 0.1614, 0], ["F", "8h", 0.2471, 0.1463, 0.3321]], "relaxed_in": "r²SCAN+U (U = 3 eV on Cu)", "starting_structure": "a calculated one from the Alexandria database"}, "ground_state": {"method": "r²SCAN+U", "program": "dft", "energy_above_hull_meV_per_atom": 40, "magnetic_order": "antiferromagnetic"}, "notes_on_the_results": {"notes": ["Without a U, this fit gave KCuF₃ five times its measured temperature, so with spins on Cu none of the figures below is given as a value.", "They are fitted to E = −Σ J e·e over pairs of unit vectors, so a positive J favours parallel spins. There are 7 couplings, out to 5.5 Å, which take in those of longer bonds. Of the couplings, 2 are too small to tell from none, and taken as none. The fit misses the energies by 0.01 meV per spin, where those energies span 5.7 meV per spin. The spins are Cu 1.0 μB, by the orders' net moments.", "The chief couplings in meV, each with the first atom's number of such neighbours and how their spins lie: Cu–Cu −2.48 (1 at 3.02 Å, opposed), +0.66 (4 at 3.80 Å, parallel), −0.01 (2 at 4.55 Å, parallel), −0.57 (1 at 5.40 Å, opposed), +0.01 (4 at 5.54 Å, opposed).", "All of one atom's couplings add up to: Cu +5.64 meV. In such a sum each counts as positive where it favours this order. In the model, parallel spins lie 3.0 meV per spin above this order, with the structure held.", "In the model this order is stable against every small turn, so no spiral, canting or other order lies lower.", "In a classical Monte Carlo (UppASD) it orders at 14 K, against 22 K in mean field. The Curie–Weiss temperature is −1.5 K.", "Magnons, by UppASD's linear spin-wave theory without anisotropy: their band is 16 meV wide, and long waves travel at 3.4 km/s in the fastest direction and 1.9 in the slowest."]}, "run_times": {"this_property": ["r²SCAN+U single point, 6 runs (spin-polarised): from 19 s (18 atoms, 48 k-points) to 57 s (36 atoms, 24 k-points) on 4 vCPUs (AMD EPYC), summing to 3.5 min.", "r²SCAN+U single point, 9 runs (36 atoms, spin-polarised): from 11 s (24 k-points) to 27 s (36 k-points) on 16 vCPUs (AMD EPYC), summing to 2.7 min.", "UppASD, classical Heisenberg Monte Carlo temperature scan with the model's ground state and spin waves (4 spins and 24 couplings per cell, supercells of some thousands of spins): 29 s on 16 vCPUs (AMD EPYC).", "Together these used 65 vCPU-minutes."]}}